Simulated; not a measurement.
{"material": "amorphous SiO₂/largely crystalline HfO₂ with an oxide layer of 50% P and 50% Yb, at 3.6×10¹⁴ cations/cm²", "family": "thinner and thicker dipole layers between amorphous silica and largely crystalline hafnia", "design": {"dopant": "P", "codopant": "Yb", "share": 50, "cations": 4}, "added_cations_1e14_per_cm2": {"P": 1.81, "Yb": 1.81}, "method": "Learned potentials made this structure. NEP89 quenched the two films, and PET-MAD relaxed them, and then, with every mass set to 25 u, melted the middle of the stack at 5000 K, held it at 3200 K for 4.5 ps, cooled it to 1400 K in 9 ps and then to 100 K, and relaxed it. r²SCAN in VASP at 420 eV (PAW, Γ point, dipole correction) then relaxed it for up to 12 steps, towards 0.12 eV/Å. Atoms tagged 0 stayed where the potentials put them, and those tagged 2 moved as one body. A threshold shift is the vacuum step of a blank, which is the same stack with a layer of HfO₂, less this stack's. The learned potential is poor for open 4f shells, so it melted Lu in place of Yb, and only the DFT relaxation tells the two apart. There Yb is trivalent, with its 4f electrons held in the core, so their levels are left out of the gap. In trials with P alone, at eight cations a cell, no chain of bonds joined the silica to the hafnia in 3 of 16 cells. The shift of such a cell is that of two separate faces with the oxide between them, and not of a bonded gate stack. Our DFT code has no PAW file of Eu, Gd or Yb with 4f in the core, so VASP calculated these cells. The undoped ones are our DFT code's. The blank's layer has as many cations as this one. What HSE06 adds to the blank is taken from a blank with eight. No cell was tested for whether bonds still join the silica to the hafnia.", "check_against_measurements": "At this dose the method failed its check. With La, Al and Y, mean shifts from the blank were 0.165 V off, where predicting no shift gives 0.166, though the three came out in the measured order. From the stack with no layer, which wasn't the check's zero, they were 0.05 V off. The measured values were interpolated or scaled from other doses, and the other elements and quantities are unchecked at this one. No measured shift was compared for P. No measured shift was compared for Yb.", "limits": "There is no silicon channel, gate metal or fixed charge, and the layer was put at the interface by hand. The potentials have no explicit long-range electrostatics. PET-MAD's energies favour large dipoles more than r²SCAN's do, so it probably exaggerates differences between layers. The slab's free faces can set its gap. The melt's height is fixed by an assumed volume for each oxide, which the added thickness mostly repeats.", "note": "This is one small glass. Its step scatters from glass to glass by 0.6 to 1.2 V, depending on the layer, so only the mean of many is a prediction. A state's shares are of its weight inside VASP's PAW spheres, and another division would give other shares.", "zero_of_the_shifts": "The blank only adds HfO₂ to HfO₂, which should shift nothing, yet its vacuum step lies 0.21 ± 0.05 V from that of the stack with no layer, for an unknown cause. So the zero of these shifts is unsure by about that much, and those from the blank were mostly more negative than the measured ones. This layer's mean shift is negative from the blank and positive from the stack with no layer, so the calculation doesn't show which way it moves a threshold.", "threshold_shift_of_all_cells_V": {"mean": -0.205, "standard_error": 0.078, "cells": 126, "mean_from_the_stack_with_no_layer": 0.014}, "r2SCAN": {"vacuum_step_hafnia_less_silica_eV": -1.747, "slab_gap_eV": 3.628, "highest_filled_state_shares": {"O": 0.94, "Si": 0.0, "Hf": 0.02, "Yb": 0.04, "P": 0.0}, "lowest_empty_state_shares": {"O": 0.13, "Si": 0.0, "Hf": 0.86, "Yb": 0.01, "P": 0.0}, "threshold_shift_V": 0.325, "largest_force_left_eV_per_angstrom": 0.119, "dopants": {"P": {"effective_coordination_number": 3.96, "oxygen_bond_angstrom": 1.54, "share_of_its_oxygens_on_Si": 0.12, "share_of_its_oxygens_on_Hf": 0.62}, "Yb": {"effective_coordination_number": 5.1, "oxygen_bond_angstrom": 2.178, "share_of_its_oxygens_on_Si": 0.27, "share_of_its_oxygens_on_Hf": 0.64}}, "Si_O_Si_bridges": 44, "oxygens_on_one_Si": 8, "O_O_bonds": 0}, "HSE06_on_that_structure": {"slab_gap_eV": 4.809}, "structure_from_the_learned_potentials": {"cell_angstrom": [10.5, 10.5, 28.0], "elements": "O Si Si Si O O O Si O O O O O O O Si O O Si Si O O Si O O Si O O Si O Si O Si O Si O O O Si O O O O O Si Si O O O Si O O O O Si O O Si O O O O O Si O Si O Si Si Si O O O O Hf O O O Hf Hf O Hf O Hf Hf O O Hf O O O O Hf O O O O Hf Hf O O O Hf O O Hf O O O O Hf O Hf Hf O O Hf Hf Hf O O O O O O O O O Hf O O Hf Hf Hf Hf O O O O Hf O O O O Yb O O O P O O P O O O Yb", "tags": "000101011001010100111011011100010111100000010000100101010111101011000101121212111112222212121112122222221121222112121211212212111121221211222111111111111111", "positions_angstrom": [[7.743, 0.365, 5.503], [9.655, 6.299, 8.122], [7.18, 1.645, 6.378], [8.531, 7.284, 10.917], [1.966, 5.513, 5.705], [2.713, 3.975, 9.61], [10.245, 7.582, 7.337], [2.128, 9.24, 10.276], [4.744, 3.725, 14.162], [6.762, 8.245, 5.308], [7.498, 1.3, 7.956], [9.478, 0.754, 10.135], [8.402, 5.485, 7.471], [5.146, 9.915, 13.301], [0.429, 5.288, 8.043], [10.251, 0.645, 14.97], [3.124, 0.401, 6.729], [3.268, 7.054, 7.467], [1.501, 8.51, 14.197], [1.919, 3.822, 11.001], [7.015, 6.77, 11.085], [9.973, 4.476, 5.751], [5.416, 6.472, 11.166], [4.837, 7.609, 12.175], [5.882, 6.712, 7.296], [0.715, 6.722, 11.782], [8.82, 8.845, 11.311], [7.098, 10.144, 10.061], [1.796, 0.036, 7.599], [5.55, 1.588, 6.179], [4.544, 6.226, 8.054], [1.298, 0.014, 10.836], [3.195, 3.532, 8.146], [9.043, 6.946, 9.432], [3.92, 4.537, 13.016], [10.147, 1.708, 13.773], [2.984, 5.612, 13.726], [1.057, 1.199, 8.494], [6.973, 10.341, 8.505], [4.412, 6.795, 5.169], [4.245, 4.676, 7.672], [9.366, 8.758, 5.317], [4.045, 2.17, 8.254], [1.398, 7.856, 10.794], [7.913, 9.271, 5.898], [8.308, 4.665, 6.074], [7.144, 5.593, 5.27], [2.264, 9.379, 8.645], [2.964, 3.463, 12.185], [2.872, 6.86, 5.89], [5.365, 10.351, 8.147], [4.776, 6.492, 9.655], [7.734, 9.245, 7.546], [3.591, 9.437, 10.975], [6.051, 6.814, 5.684], [0.805, 2.647, 10.754], [7.751, 3.126, 6.048], [8.406, 10.38, 10.992], [0.483, 9.726, 14.539], [2.801, 9.033, 13.428], [0.543, 1.249, 16.276], [1.903, 3.441, 7.134], [9.615, 6.493, 11.793], [0.908, 4.65, 6.611], [1.3, 5.28, 11.378], [4.078, 8.979, 12.448], [0.64, 10.018, 6.628], [0.274, 8.526, 6.137], [4.538, 0.976, 7.296], [0.533, 1.21, 10.052], [1.712, 7.989, 5.499], [7.953, 0.726, 12.253], [0.988, 3.793, 19.09], [2.27, 5.737, 21.01], [9.9, 2.151, 18.775], [10.243, 2.242, 20.803], [0.929, 7.467, 19.187], [2.27, 9.238, 21.013], [7.46, 0.413, 17.144], [5.413, 5.775, 18.636], [6.08, 2.296, 16.79], [2.539, 3.907, 17.749], [0.879, 7.28, 13.328], [3.736, 9.236, 22.41], [6.4, 0.493, 21.308], [7.516, 2.245, 21.011], [4.988, 5.743, 20.826], [6.4, 7.491, 21.308], [3.334, 9.523, 17.67], [5.031, 0.49, 22.783], [8.901, 7.161, 18.681], [7.846, 3.993, 22.827], [9.689, 8.993, 18.711], [6.769, 5.74, 17.136], [9.032, 4.078, 18.616], [7.513, 9.243, 21.013], [3.232, 1.995, 17.564], [3.736, 2.236, 22.41], [8.993, 2.242, 22.391], [10.285, 7.492, 22.758], [7.845, 0.494, 22.826], [10.241, 5.741, 20.803], [3.735, 5.737, 22.408], [4.988, 9.242, 20.827], [0.713, 9.25, 17.426], [1.966, 0.475, 17.426], [2.588, 7.486, 22.826], [3.993, 0.826, 15.114], [2.588, 3.987, 22.826], [5.031, 7.488, 22.783], [1.156, 0.487, 21.291], [8.153, 3.826, 15.39], [2.141, 7.743, 17.557], [1.156, 3.986, 21.288], [2.374, 3.665, 15.818], [2.588, 0.486, 22.831], [8.154, 1.982, 13.712], [8.993, 5.74, 22.39], [7.367, 3.759, 17.377], [3.909, 7.199, 18.371], [10.286, 3.988, 22.759], [1.732, 5.738, 17.419], [10.284, 0.491, 22.759], [5.031, 3.99, 22.784], [6.258, 7.595, 19.191], [4.989, 2.243, 20.827], [6.155, 0.08, 18.713], [8.626, 0.526, 15.272], [4.954, 9.057, 18.815], [4.378, 4.486, 17.429], [2.271, 2.235, 21.012], [10.269, 5.704, 18.521], [1.155, 7.488, 21.288], [8.992, 9.241, 22.391], [4.387, 2.756, 15.79], [7.515, 5.742, 21.011], [1.048, 0.84, 19.108], [8.541, 2.1, 17.316], [7.846, 7.491, 22.825], [6.4, 3.992, 21.309], [10.241, 9.241, 20.803], [6.37, 4.085, 19.183], [8.896, 0.362, 18.933], [10.141, 4.767, 14.118], [1.36, 5.49, 15.052], [1.935, 7.698, 15.541], [6.209, 1.43, 14.262], [8.315, 9.1, 17.132], [8.62, 4.776, 14.198], [8.025, 6.163, 14.404], [5.006, 5.102, 11.909], [5.343, 0.224, 14.618], [8.092, 3.911, 13.014], [9.952, 6.059, 16.574], [5.994, 9.926, 15.751], [8.187, 7.096, 16.385]]}, "structure_after_r2SCAN": {"cell_angstrom": [10.5, 10.5, 28.0], "elements": "O Si Si Si O O O Si O O O O O O O Si O O Si Si O O Si O O Si O O Si O Si O Si O Si O O O Si O O O O O Si Si O O O Si O O O O Si O O Si O O O O O Si O Si O Si Si Si O O O O Hf O O O Hf Hf O Hf O Hf Hf O O Hf O O O O Hf O O O O Hf Hf O O O Hf O O Hf O O O O Hf O Hf Hf O O Hf Hf Hf O O O O O O O O O Hf O O Hf Hf Hf Hf O O O O Hf O O O O Yb O O O P O O P O O O Yb", "tags": "000101011001010100111011011100010111100000010000100101010111101011000101121212111112222212121112122222221121222112121211212212111121221211222111111111111111", "positions_angstrom": [[7.743, 0.365, 5.503], [9.655, 6.299, 8.122], [7.18, 1.645, 6.378], [8.593, 7.183, 10.951], [1.966, 5.513, 5.705], [2.717, 3.949, 9.612], [10.245, 7.582, 7.337], [2.206, 9.205, 10.28], [4.95, 3.432, 14.038], [6.762, 8.245, 5.308], [7.498, 1.3, 7.956], [9.56, 0.629, 10.101], [8.402, 5.485, 7.471], [5.408, 9.68, 13.233], [0.429, 5.288, 8.043], [10.52, 0.443, 15.091], [3.124, 0.401, 6.729], [3.268, 7.054, 7.467], [1.775, 8.308, 14.249], [1.967, 3.751, 11.017], [7.1, 6.61, 11.102], [9.973, 4.476, 5.751], [5.502, 6.302, 11.131], [4.897, 7.409, 12.145], [5.882, 6.712, 7.296], [0.818, 6.667, 11.792], [8.824, 8.75, 11.31], [7.133, 10.144, 10.063], [1.796, 0.036, 7.599], [5.55, 1.588, 6.179], [4.544, 6.226, 8.054], [1.417, 0.003, 10.843], [3.195, 3.532, 8.146], [9.106, 6.898, 9.465], [4.1, 4.311, 12.956], [10.426, 1.524, 13.91], [3.252, 5.42, 13.724], [1.057, 1.199, 8.494], [6.973, 10.341, 8.505], [4.412, 6.795, 5.169], [4.245, 4.676, 7.672], [9.366, 8.758, 5.317], [4.045, 2.17, 8.254], [1.465, 7.824, 10.807], [7.913, 9.271, 5.898], [8.308, 4.665, 6.074], [7.144, 5.593, 5.27], [2.264, 9.379, 8.645], [3.042, 3.32, 12.15], [2.872, 6.86, 5.89], [5.365, 10.351, 8.147], [4.824, 6.433, 9.649], [7.734, 9.245, 7.546], [3.688, 9.332, 10.97], [6.051, 6.814, 5.684], [0.822, 2.602, 10.782], [7.751, 3.126, 6.048], [8.475, 10.288, 10.962], [0.86, 9.576, 14.708], [3.032, 8.884, 13.458], [0.709, 1.016, 16.505], [1.903, 3.441, 7.134], [9.716, 6.45, 11.832], [0.908, 4.65, 6.611], [1.408, 5.224, 11.421], [4.242, 8.826, 12.404], [0.64, 10.018, 6.628], [0.274, 8.526, 6.137], [4.538, 0.976, 7.296], [0.589, 1.165, 10.063], [1.712, 7.989, 5.499], [8.171, 0.612, 12.278], [1.368, 3.411, 19.02], [2.656, 5.314, 20.92], [10.293, 1.726, 18.65], [10.629, 1.819, 20.714], [1.293, 7.072, 19.123], [2.656, 8.815, 20.923], [7.754, 0.019, 17.107], [5.739, 5.368, 18.569], [6.379, 2.004, 16.712], [2.845, 3.557, 17.629], [1.053, 7.172, 13.345], [4.122, 8.813, 22.321], [6.786, 0.07, 21.219], [7.902, 1.821, 20.922], [5.374, 5.319, 20.737], [6.786, 7.068, 21.219], [3.677, 9.154, 17.668], [5.417, 0.067, 22.694], [9.269, 6.77, 18.623], [8.232, 3.57, 22.738], [10.049, 8.607, 18.659], [7.084, 5.338, 17.086], [9.432, 3.672, 18.508], [7.899, 8.82, 20.924], [3.523, 1.658, 17.411], [4.122, 1.813, 22.321], [9.379, 1.818, 22.302], [10.671, 7.069, 22.668], [8.231, 0.071, 22.736], [10.627, 5.318, 20.714], [4.121, 5.313, 22.319], [5.374, 8.819, 20.738], [1.071, 8.885, 17.396], [2.326, 0.102, 17.369], [2.974, 7.063, 22.737], [4.266, 0.501, 15.087], [2.974, 3.564, 22.737], [5.417, 7.065, 22.694], [1.542, 0.064, 21.202], [8.515, 3.492, 15.352], [2.496, 7.379, 17.521], [1.542, 3.563, 21.199], [2.674, 3.36, 15.703], [2.974, 0.063, 22.742], [8.422, 1.756, 13.781], [9.379, 5.317, 22.301], [7.712, 3.379, 17.341], [4.264, 6.812, 18.302], [10.672, 3.565, 22.67], [2.051, 5.392, 17.336], [10.67, 0.068, 22.669], [5.417, 3.567, 22.695], [6.615, 7.177, 19.11], [5.375, 1.82, 20.738], [6.505, -0.327, 18.691], [8.895, 0.217, 15.279], [5.314, 8.635, 18.752], [4.685, 4.119, 17.361], [2.657, 1.812, 20.923], [10.624, 5.308, 18.454], [1.541, 7.064, 21.199], [9.378, 8.818, 22.302], [4.706, 2.45, 15.685], [7.901, 5.319, 20.922], [1.476, 0.422, 19.068], [8.78, 1.691, 17.347], [8.232, 7.068, 22.736], [6.786, 3.569, 21.22], [10.627, 8.818, 20.714], [6.724, 3.694, 19.112], [9.296, -0.035, 18.887], [10.403, 4.556, 14.009], [1.628, 5.196, 15.009], [2.246, 7.407, 15.52], [6.449, 1.182, 14.261], [8.649, 8.738, 17.093], [8.898, 4.494, 14.157], [8.254, 5.84, 14.413], [5.137, 4.892, 11.814], [5.617, -0.06, 14.571], [8.332, 3.641, 12.994], [10.258, 5.672, 16.515], [6.294, 9.617, 15.672], [8.484, 6.723, 16.388]]}, "run_times": ["melt and quench of 2 cells with the learned potential PET-MAD, 64 runs (156 atoms): 1,892 to 5,159 s each on 4 vCPUs (AMD EPYC, Intel Xeon).", "r²SCAN relaxation in VASP, 128 runs (156 atoms): 728 to 9,802 s each on 16 vCPUs (AMD EPYC, Intel Xeon).", "HSE06 single point in VASP, 4 runs (156 atoms): 1,035 to 1,265 s each on 16 vCPUs (AMD EPYC, Intel Xeon)."]}